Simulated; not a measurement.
{"formula": "KGe2V3O9", "space_group": "P6_3/mmc", "property": "refractive index and optical absorption", "method": {"name": "r²SCAN+U by independent particles, moved to HSE06's gap, without excitons, local fields, phonons or spin–orbit coupling", "program": "dft", "known_error": "We have no test on magnets, and in our tests on 54 other crystals with direct gaps over 1.2 eV, it missed the refractive index measured below the gap by 3% on average."}, "notes": ["The onsets share the error of HSE06's gap. In our tests on seven magnetic oxides of Ti or V, HSE06's gap was 0.9 to 2.2 eV wider than the measured one.", "The remaining notes are on the crystal's structure and ground state.", "In our tests on oxides, the gap in r²SCAN with a U missed measured ones by 0.5 eV on average, and was about as often too wide as too narrow.", "r²SCAN+U can choose the wrong magnetic order, or give one to a crystal that really has none."], "caution": "Some of these results are doubtful; see the notes after them.", "structure": {"cell": {"a": 5.883, "c": 13.661}, "sites": [["K", "2c", "1/3", "2/3", 0.25], ["Ge", "4e", 0, 0, 0.1225], ["V", "6g", 0.5, 0, 0], ["O", "2b", 0, 0, 0.25], ["O", "4f", "1/3", "2/3", 0.5683], ["O", "12k", 0.1656, 0.3312, 0.0855]], "relaxed_in": "r²SCAN+U (U = 1 eV on V)", "starting_structure": "a calculated one from the Materials Project"}, "values": {"refractive_index_at_long_wavelengths": 1.85, "electronic_permittivity": 3.41, "refractive_index_at_589_nm": 1.91, "refractive_index_at_589_nm_by_polarisation": {"across c": 1.98, "along c": 1.76}, "birefringence_at_long_wavelengths": 0.187, "birefringence_at_589_nm": 0.253, "abbe_number": 14, "onset_of_direct_absorption_at_1_per_μm_eV": 3.05, "onset_above_band_gap_eV": 0.03, "onset_of_direct_absorption_at_10_per_μm_eV": 3.07, "direct_absorption_at_589_nm_per_μm": 0, "efficiency_of_an_ideal_solar_cell_0.5_μm_thick_by_direct_absorption_percent": 3.9}, "ground_state": {"method": "r²SCAN+U", "program": "dft", "energy_above_hull_meV_per_atom": 0, "magnetic_order": "antiferromagnetic"}, "notes_on_the_results": {"notes": ["Every transition is moved up by 1.60 eV, which makes the least direct gap 3.05 eV, as in HSE06. The band gap in HSE06 is 3.02 eV, and without phonons nothing is absorbed between the two.", "The transition across r²SCAN+U's least direct gap is weak: its Kane energy 2|p|²/m is 0.07 eV, as a mean over polarisations (0.11 across c and 0.00 along c). Several states lie at each end, and the Kane energy is summed over those at one end. No transition at that point up to 3.0 eV higher has a mean Kane energy of 1 eV. But absorption is strong just above that gap, so the transition across the least direct gap doesn't describe the edge.", "Some polarisation reaches 1 per μm at 3.05 eV, and at 3.80 eV all of them do, a spread of 0.75 eV. By axis, it is first reached at 3.05 eV across c and 3.80 eV along c. In between, the strongest absorption falls back to 1.9 per μm, at 3.76 eV.", "Up to 10 eV, the mean ε₂, smoothed by 0.1 eV, has 6 peaks, of which the lowest in energy and the most prominent are 1.7 at 3.4 eV, 1.7 at 6.1 eV, 2.3 at 7.3 eV and 4.3 at 8.7 eV.", "Sunlight (AM1.5G) offers 1.7 mA/cm² above the band gap of 3.02 eV, of which a film 500 nm thick on a mirror, with no reflection at its front, absorbs 1.6. With only the radiative loss of a perfect absorber with that gap, a film's efficiency would be 3.9%. That is as uncertain as the absorption near the edge.", "The shift exceeds the gap that it corrects, so the strength of the absorption near the edge is uncertain. Where that absorption is strong, the index is uncertain too, even at long wavelengths. In a magnet one shift for all transitions is crude, and those within an ion's own shell, which colour many such crystals, are missing. Its magnetic order, with its orbitals, has less symmetry than the given structure, and so adds to any difference between polarisations. Domains, or warmth, would average that part out.", "The order of its spins splits polarisations that the given structure makes alike, so the spread of the onsets is unsure, and the birefringence may owe something to that order.", "The remaining notes are on the crystal's structure and ground state.", "In its magnetic order, a distortion shifts atoms by up to 0.05 Å, which is averaged out in the structure that is given."]}, "run_times": {"this_property": ["HSE06 single point with band energies (60 atoms, 8 k-points, bands at 4 k-points, spin-polarised): 3.0 min on 32 vCPUs (AMD EPYC).", "r²SCAN+U single point with independent-particle optics (60 atoms, 72 k-points, 496 bands, k·p interpolation between the k-points, spin-polarised): 7.5 min on 16 vCPUs (AMD EPYC).", "r²SCAN+U single point with independent-particle optics (60 atoms, 72 k-points, 1 k-point for the optics, 136 empty bands, spin-polarised): 13 min on 16 vCPUs (AMD EPYC).", "Together these used 7.1 vCPU-hours."]}}